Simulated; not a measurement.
{"formula": "NaZnAsO4", "space_group": "P6_3", "property": "Bader charges", "method": {"name": "r²SCAN, with Bader's analysis of the density", "program": "our DFT code", "known_error": "In our tests on over 100 crystals, our DFT code's and VASP's mean charges of an element differed by 0.01 e in the median, and by about 0.3 e at most, in perchlorates, where our DFT code's match a calculation with all the electrons."}, "notes": ["A Bader charge is not an oxidation state: in a salt it's usually smaller, and in an alloy it also counts how the atoms share the space.", "Our own script averages the atoms' charges, and gives any maximum of the density on a bond between two like atoms of a non-metal or metalloid to those atoms.", "The remaining notes are on the crystal's structure and ground state.", "The gap in r²SCAN is typically 20 to 30% too narrow, by our tests."], "caution": "The crystal's structure or ground state is in some doubt; see the notes after the results.", "values": {"mean_charges_e": {"Na": 0.9, "Zn": 1.35, "As": 2.82, "O": -1.27}, "mean_basin_volumes_Å3": {"Na": 9.0, "Zn": 11.0, "As": 7.7, "O": 16.9}}, "structure": {"cell": {"a": 8.976, "c": 8.203}, "sites": [["Na", "2a", 0, 0, 0], ["Na", "2b", "1/3", "2/3", 0.0115], ["Na", "2b", "1/3", "2/3", 0.4269], ["Zn", "6c", 0.0154, 0.3392, 0.3057], ["As", "6c", 0.028, 0.3417, 0.6991], ["O", "6c", 0.0996, 0.5703, 0.2212], ["O", "6c", 0.0969, 0.8749, 0.2058], ["O", "6c", 0.1317, 0.3957, 0.5186], ["O", "6c", 0.1836, 0.412, 0.8439]], "relaxed_in": "r²SCAN", "starting_structure": "a calculated one from the Materials Project"}, "ground_state": {"method": "r²SCAN", "program": "our DFT code", "energy_above_hull_meV_per_atom": 0, "magnetic_order": "none"}, "notes_on_the_results": {"notes": ["The remaining notes are on the crystal's structure and ground state.", "The crystal's relaxation moved far from the starting structure."]}, "run_times": {"this_property": ["Our DFT code, r²SCAN single point with Bader charges (42 atoms, 5×5×5 k-mesh): 27 s on 16 vCPUs (AMD EPYC)."]}}